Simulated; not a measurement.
{"material": "amorphous Al₂Ti₂O₇ on GaN", "family": "amorphous insulators on GaN and silicon carbide", "design": {"channel": "GaN", "host": "Ti", "guest": "Al", "share": 0.5, "nitrogen": 0}, "what": "one cell of amorphous Al₂Ti₂O₇", "formula": "Al20Ti20O70", "method": "Quenched from the melt with the learned potential PET-MAD, which also gave the vibrations, and relaxed with its cell in r²SCAN (our DFT code). The gap with vibrations is from one snapshot, so its difference from the gap at rest is noisy. A gap is at Γ. It passes over one filled level for every 20 anions, and up to as many empty ones that are spread over fewer than ten atoms. The optical permittivity is from r²SCAN in VASP.", "check_against_measurements": {"summary": "Barriers for holes were compared with 18 photoemission values from three groups, mostly of simple oxides on GaN. A change of insulator within one group's values was 0.63 eV off, against 1.03 eV for predicting no change, but among the metal oxides alone it was hardly better than predicting no change. Barriers for electrons failed the same check (1.6 eV off, no better than no change), and oxynitrides, the interface's own dipole and the other properties are unchecked.", "properties": {"barrier for holes": {"bar": "missed, with an error in a change of 0.63 eV, where 0.5 was allowed and predicting no change gives 1.03", "least_change_taken_as_resolved": "0.65 eV"}}, "failed": {"barrier for electrons": "an error in a change of 1.63 eV, against a bar of 0.50 and 1.60 for predicting no change"}}, "known_limit": "Against 12 measured cases on GaN and SiC, ten of this method's conduction edges were within about 0.8 eV, as often high as low. MgO's was about 3 eV too low, and that of an oxide of Al and Ti 1.5 eV too high. So a change in the barrier for electrons between insulators was no better than predicting none.", "caveats": ["By our own rule, a cell is partly crystallised if its cations' strongest Bragg peak is over half a perfect crystal's. Glassy ones have 0.15 to 0.4 of it, and some lie between.", "The hybrid's gaps of these glasses can miss those of real films by about 2 eV either way. Silica's is 9.9 eV against a measured 8.9 (Afanas'ev and Stesmans, 2000), and MgO's barriers on GaN are 2.3 eV for holes and 0.1 for electrons, against a measured 1.2 and 2.8 (Supardan and colleagues, 2019)."], "quench_ps": 14.1, "partly_crystallised": false, "density_g_cm3": 2.952, "optical_permittivity_zz": 3.323, "gap_ev": {"r2scan": 3.294, "hse06": 4.589, "dielectric_dependent_pbe0": 5.888, "dielectric_dependent_pbe0_with_vibrations": 5.588}, "cations": {"Al": {"anions_around": 4.3, "median_bond_angstrom": 1.789}, "Ti": {"anions_around": 5.25, "median_bond_angstrom": 1.921}}, "largest_force_left_ev_angstrom": 0.033, "structure_from_learned_potential": {"lattice_angstrom": [[11.378, 0.0, 0.0], [0.0, 11.378, 0.0], [0.0, 0.0, 11.378]], "sites_fractional": [["Ti", 0.0282, 0.6993, 0.5941], ["O", 0.667, 0.0329, 0.2623], ["O", 0.3562, 0.686, 0.0253], ["Ti", 0.198, 0.6588, 0.1008], ["Al", 0.7869, 0.6938, 0.7589], ["Ti", 0.0686, 0.7777, 0.8573], ["O", 0.9914, 0.5395, 0.5665], ["Al", 0.1689, 0.4239, 0.7853], ["Al", 0.5654, 0.6788, 0.2763], ["O", 0.5145, 0.5405, 0.8804], ["Al", 0.2654, 0.4058, 0.2582], ["O", 0.1101, 0.9338, 0.3243], ["O", 0.3764, 0.7822, 0.5319], ["Al", 0.7174, 0.5483, 0.5151], ["Al", 0.1664, 0.2346, 0.0274], ["Al", 0.5433, 0.3135, 0.6341], ["O", 0.9463, 0.7201, 0.7323], ["O", 0.8308, 0.6465, 0.1298], ["Al", 0.851, 0.2011, 0.7521], ["O", 0.617, 0.568, 0.3855], ["O", 0.5883, 0.6233, 0.1357], ["O", 0.8331, 0.2834, 0.8855], ["O", 0.8297, 0.3252, 0.6548], ["Ti", 0.2454, 0.0105, 0.9638], ["O", 0.9249, 0.9775, 0.1119], ["O", 0.4072, 0.3581, 0.6959], ["Al", 0.6407, 0.8916, 0.2085], ["O", 0.5999, 0.3175, 0.7898], ["O", 0.815, 0.44, 0.4552], ["O", 0.2812, 0.0294, 0.5633], ["O", 0.0044, 0.4498, 0.7916], ["O", 0.011, 0.31, 0.4887], ["O", 0.669, 0.7922, 0.3266], ["O", 0.4347, 0.3161, 0.4914], ["Ti", 0.4557, 0.3999, 0.8505], ["Ti", 0.3051, 0.6697, 0.636], ["O", 0.8906, 0.8232, 0.2845], ["O", 0.1847, 0.313, 0.6614], ["O", 0.1492, 0.0732, 0.0756], ["O", 0.9722, 0.8023, 0.4837], ["Al", 0.0058, 0.1016, 0.1365], ["O", 0.6379, 0.2043, 0.5639], ["O", 0.7561, 0.081, 0.7425], ["O", 0.17, 0.707, 0.4181], ["Ti", 0.0494, 0.794, 0.3268], ["Ti", 0.4109, 0.9525, 0.5295], ["O", 0.4207, 0.39, 0.2894], ["O", 0.4636, 0.1658, 0.1837], ["Ti", 0.8767, 0.83, 0.1001], ["O", 0.9911, 0.51, 0.3023], ["Al", 0.9685, 0.1807, 0.4103], ["O", 0.3304, 0.9236, 0.3759], ["O", 0.0495, 0.7054, 0.1726], ["Al", 0.3777, 0.6128, 0.8935], ["O", 0.7402, 0.6641, 0.8993], ["O", 0.7239, 0.8577, 0.0865], ["Ti", 0.7978, 0.8203, 0.4246], ["O", 0.2846, 0.165, 0.3539], ["O", 0.2178, 0.5251, 0.6618], ["O", 0.1346, 0.3305, 0.9095], ["O", 0.2169, 0.5264, 0.1741], ["O", 0.0072, 0.2347, 0.0518], ["O", 0.2599, 0.2992, 0.1374], ["Al", 0.9584, 0.5696, 0.1694], ["O", 0.7254, 0.8253, 0.7103], ["O", 0.3713, 0.7004, 0.7677], ["O", 0.1591, 0.7496, 0.6682], ["O", 0.2265, 0.4094, 0.4139], ["O", 0.5015, 0.8268, 0.2046], ["Al", 0.6192, 0.1624, 0.1902], ["Ti", 0.7066, 0.5963, 0.0364], ["Ti", 0.436, 0.2187, 0.3541], ["Ti", 0.204, 0.0403, 0.4134], ["O", 0.265, 0.7767, 0.2027], ["O", 0.301, 0.4757, 0.8695], ["Al", 0.8983, 0.465, 0.6805], ["Ti", 0.6749, 0.3034, 0.9473], ["O", 0.6823, 0.1905, 0.0575], ["Al", 0.3874, 0.8118, 0.1087], ["O", 0.7736, 0.6925, 0.5012], ["Al", 0.0738, 0.2194, 0.6107], ["O", 0.8161, 0.1867, 0.4371], ["O", 0.616, 0.2384, 0.329], ["O", 0.4912, 0.3191, 0.9894], ["Al", 0.9703, 0.4512, 0.4363], ["Ti", 0.6845, 0.9655, 0.6641], ["O", 0.9514, 0.8054, 0.953], ["Al", 0.7532, 0.3111, 0.519], ["O", 0.7328, 0.9622, 0.4978], ["O", 0.3034, 0.1683, 0.9561], ["O", 0.4956, 0.0762, 0.4334], ["O", 0.6168, 0.4259, 0.5474], ["O", 0.5239, 0.9673, 0.6436], ["O", 0.421, 0.6398, 0.3333], ["O", 0.7134, 0.4343, 0.0189], ["Ti", 0.6617, 0.1069, 0.4273], ["O", 0.0741, 0.1033, 0.5018], ["O", 0.9743, 0.4765, 0.0467], ["O", 0.9958, 0.1718, 0.7282], ["Ti", 0.4837, 0.4813, 0.4197], ["Ti", 0.2872, 0.4033, 0.5627], ["Al", 0.3905, 0.2378, 0.0701], ["O", 0.7753, 0.5603, 0.6748], ["O", 0.3928, 0.5423, 0.5379], ["O", 0.1588, 0.9133, 0.8714], ["Ti", 0.3132, 0.758, 0.3685], ["O", 0.0187, 0.1536, 0.2756], ["O", 0.3644, 0.9347, 0.0241], ["O", 0.1441, 0.6671, 0.9419], ["Ti", 0.9735, 0.361, 0.9459]]}, "structure_after_r2scan": {"lattice_angstrom": [[11.633, -0.094, -0.169], [-0.094, 11.359, -0.258], [-0.169, -0.258, 11.148]], "sites_fractional": [["Ti", 0.0205, 0.7042, 0.5887], ["O", 0.6635, 0.0326, 0.2598], ["O", 0.3507, 0.6864, 0.0337], ["Ti", 0.1959, 0.6518, 0.1016], ["Al", 0.7895, 0.6954, 0.7614], ["Ti", 0.0655, 0.7667, 0.8589], ["O", 0.9891, 0.5418, 0.5647], ["Al", 0.1741, 0.427, 0.7887], ["Al", 0.5614, 0.6818, 0.2811], ["O", 0.5189, 0.5446, 0.8957], ["Al", 0.2728, 0.4054, 0.2583], ["O", 0.1131, 0.9417, 0.3177], ["O", 0.3657, 0.7874, 0.5435], ["Al", 0.7221, 0.5499, 0.5098], ["Al", 0.1674, 0.2328, 0.0218], ["Al", 0.5467, 0.3178, 0.6326], ["O", 0.9427, 0.7243, 0.7298], ["O", 0.8287, 0.6459, 0.1283], ["Al", 0.8505, 0.2059, 0.7441], ["O", 0.6125, 0.5785, 0.3945], ["O", 0.5874, 0.6219, 0.139], ["O", 0.8333, 0.2882, 0.8834], ["O", 0.8269, 0.3295, 0.6509], ["Ti", 0.2402, 0.0053, 0.9718], ["O", 0.9202, 0.9769, 0.0973], ["O", 0.4134, 0.3608, 0.6956], ["Al", 0.6395, 0.8872, 0.2059], ["O", 0.6025, 0.3225, 0.7914], ["O", 0.8097, 0.4355, 0.4457], ["O", 0.2868, 0.0374, 0.5704], ["O", 0.0105, 0.4497, 0.7873], ["O", 0.0054, 0.3138, 0.4883], ["O", 0.6756, 0.7917, 0.324], ["O", 0.4377, 0.3154, 0.4911], ["Ti", 0.4614, 0.401, 0.856], ["Ti", 0.2991, 0.6687, 0.6426], ["O", 0.8946, 0.8287, 0.2789], ["O", 0.1911, 0.3121, 0.6624], ["O", 0.1472, 0.0739, 0.0818], ["O", 0.9791, 0.8171, 0.4819], ["Al", 0.0009, 0.1032, 0.1242], ["O", 0.6382, 0.2057, 0.5654], ["O", 0.7608, 0.0815, 0.7424], ["O", 0.1649, 0.7111, 0.418], ["Ti", 0.0533, 0.8, 0.3241], ["Ti", 0.4094, 0.9544, 0.5359], ["O", 0.4253, 0.3959, 0.2902], ["O", 0.4666, 0.1656, 0.1807], ["Ti", 0.869, 0.8296, 0.0948], ["O", 0.9847, 0.5146, 0.302], ["Al", 0.9624, 0.1801, 0.4063], ["O", 0.3315, 0.9218, 0.3804], ["O", 0.0516, 0.7008, 0.1734], ["Al", 0.3838, 0.6128, 0.9012], ["O", 0.7388, 0.6613, 0.8979], ["O", 0.7178, 0.8521, 0.081], ["Ti", 0.8072, 0.8195, 0.4204], ["O", 0.2892, 0.159, 0.3503], ["O", 0.221, 0.5226, 0.6652], ["O", 0.141, 0.3376, 0.912], ["O", 0.22, 0.5246, 0.1793], ["O", 0.0122, 0.2281, 0.0332], ["O", 0.2653, 0.2964, 0.1361], ["Al", 0.9536, 0.5714, 0.1674], ["O", 0.7244, 0.82, 0.708], ["O", 0.37, 0.7009, 0.7774], ["O", 0.1517, 0.7403, 0.674], ["O", 0.232, 0.4008, 0.4129], ["O", 0.5011, 0.8264, 0.2105], ["Al", 0.62, 0.1636, 0.1901], ["Ti", 0.6994, 0.5967, 0.0355], ["Ti", 0.4409, 0.2096, 0.3555], ["Ti", 0.2097, 0.0426, 0.4169], ["O", 0.2595, 0.7781, 0.2086], ["O", 0.3103, 0.4745, 0.8729], ["Al", 0.9013, 0.4677, 0.6774], ["Ti", 0.6808, 0.3006, 0.9467], ["O", 0.6823, 0.1898, 0.0572], ["Al", 0.3796, 0.8159, 0.1207], ["O", 0.7984, 0.6856, 0.4878], ["Al", 0.073, 0.2274, 0.6087], ["O", 0.8138, 0.1793, 0.4408], ["O", 0.6173, 0.2375, 0.3359], ["O", 0.4893, 0.3119, 0.9878], ["Al", 0.9615, 0.4498, 0.4309], ["Ti", 0.6866, 0.961, 0.6657], ["O", 0.9499, 0.7891, 0.9549], ["Al", 0.7471, 0.3108, 0.5116], ["O", 0.7331, 0.9591, 0.4993], ["O", 0.2964, 0.1607, 0.9517], ["O", 0.4965, 0.0732, 0.4316], ["O", 0.6177, 0.4285, 0.5447], ["O", 0.5297, 0.9693, 0.646], ["O", 0.4201, 0.6452, 0.3381], ["O", 0.7114, 0.4342, 0.0252], ["Ti", 0.6628, 0.0994, 0.43], ["O", 0.0777, 0.1113, 0.493], ["O", 0.9747, 0.4748, 0.0441], ["O", 0.9935, 0.1828, 0.7243], ["Ti", 0.4848, 0.484, 0.4251], ["Ti", 0.2924, 0.3999, 0.565], ["Al", 0.3898, 0.2336, 0.0667], ["O", 0.7804, 0.5623, 0.6697], ["O", 0.3903, 0.5446, 0.5424], ["O", 0.1523, 0.9035, 0.8771], ["Ti", 0.3096, 0.7551, 0.3754], ["O", 0.9894, 0.1666, 0.2621], ["O", 0.3585, 0.9377, 0.0381], ["O", 0.1409, 0.6546, 0.9398], ["Ti", 0.98, 0.3594, 0.9372]]}, "run_times": ["r²SCAN and HSE06 on the channel's crystal in our DFT code (4 atoms): 11 s on 16 vCPUs (Intel Xeon).", "melt, quench and vibrations of the glass with PET-MAD, 6 runs (110 atoms): 818 to 1,363 s each on 4 vCPUs (Intel Xeon).", "r²SCAN relaxation of the glass in our DFT code, 6 runs (110 atoms): 114 to 442 s each on 16 vCPUs (AMD EPYC, Intel Xeon).", "levels of the glass in our DFT code, once with HSE06 and twice with dielectric-dependent PBE0, 6 runs (110 atoms): 258 to 387 s each on 16 vCPUs (AMD EPYC, Intel Xeon).", "melt and quench of the insulator on the channel with PET-MAD, 10 runs (298 atoms): 894 to 2,779 s each on 16 vCPUs (AMD EPYC, Intel Xeon).", "r²SCAN relaxation of the stack in our DFT code, 10 runs (388 atoms): 297 to 1,218 s each on 16 vCPUs (AMD EPYC, Intel Xeon)."]}